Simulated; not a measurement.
{"formula": "AgAlP2S6", "space_group": "Fdd2", "property": "point defect", "of": {"defect": "Br on S's site", "site": ["S", "16b", 0.0205, 0.2442, 0.5043]}, "method": {"name": "HSE06 supercell at one k-point, with the atoms held where r²SCAN left them after a search in PBEsol, and corrected for its size", "program": "VASP 6.6.1, with our DFT code for the band gap and the permittivities, and pydefect 0.10.1 for the correction"}, "notes": ["Only the nearest neighbours are listed, so longer bonds may be left out.", "The remaining notes are on the crystal's structure and ground state.", "r²SCAN puts Cu's and Ag's filled d levels too high, so such a compound's gap is typically 0.6 to 1.1 eV too narrow, and can close."], "caution": "Some of these results are doubtful; see the notes after them.", "structure": {"cell": {"a": 7.941, "b": 10.835, "c": 20.786}, "sites": [["Ag", "8a", 0, 0, 0], ["Al", "8a", 0, 0, 0.3304], ["P", "16b", 0.1132, 0.4408, 0.671], ["S", "16b", 0.0054, 0.2762, 0.8421], ["S", "16b", 0.0205, 0.2442, 0.5043], ["S", "16b", 0.0297, 0.265, 0.6643]], "relaxed_in": "r²SCAN", "starting_structure": "a guess, made by putting other elements into another crystal's structure, and relaxing or resizing it with learned potentials"}, "values": {"host_band_gap_eV": 3.16, "stable_charges": [1, -1], "transition_levels": [{"charges": "+1/-1", "above_valence_band_eV": 1.74, "below_conduction_band_eV": 1.42}]}, "ground_state": {"method": "r²SCAN", "program": "our DFT code", "energy_above_hull_meV_per_atom": 0, "magnetic_order": "none"}, "notes_on_the_results": {"notes": ["Charges from +1 to −1 were calculated, in a supercell of 60 atoms whose images lie 10.8 Å apart. There, at one mean-value k-point, away from Γ, VASP relaxed 14 defect structures with PBEsol, and then, with r²SCAN, the best at each charge that the defect held. A relaxation stops, often at its first step in the second functional, once it is predicted to gain under 4 meV more in the first or 8 meV in the second, and that gain is counted. One that runs out of steps may have up to 50 meV left. The size correction (after Kumagai and Oba) uses a static permittivity of 7.4 to 12.9 by axis. Of three sites it is on the one that is lowest at a charge of +1, by 0.00 and 0.11 eV in PBEsol. Its other charges were started only there, and on another site its levels may differ.", "VASP then ran HSE06 on three of the defect's structures and on the perfect cell, with the atoms held. Those are the states that were stable in r²SCAN or might become so, and the hybrid hasn't tested any other charge. The valence-band top is the perfect cell's highest level, moved by r²SCAN's step from its k-point to the true top, and the gap of 3.2 eV is HSE06's by our DFT code.", "As the Fermi level rises through the gap, the defect's charge goes from +1 to −1. (+1/−1) lies 1.74 eV above the valence-band top and 1.42 eV below the conduction-band bottom. It takes more than one electron at once (negative U), and there the charge 0 lies 0.14 eV higher.", "Counting from the valence-band top, the study from r²SCAN's energies, in the same gap, has (+1/−1) at 1.73 eV.", "At a charge of +1, it has 1 P at 2.31 Å and 1 Al at 2.74 Å, where S had 1 P at 2.05 Å and 1 Al at 2.41 Å, and one Ag atom has moved 1.3 Å away from the defect's site. At a charge of −1, it has 1 Al at 2.49 Å, 1 Ag at 2.83 Å and 1 P at 2.93 Å, where S had 1 P at 2.05 Å, 1 Al at 2.41 Å and 1 Ag at 2.78 Å, and lies 0.9 Å off the site, and 2 Ag atoms have moved 1.1 Å off their sites.", "At a charge of −1 at least one starting structure didn't settle, or rearranged the whole cell, and is left out.", "HSE06 often makes so wide a gap too narrow, by a few tenths of an eV or, in the widest, by over 2 eV, so levels may lie further from one edge or both than is given, and one just inside the true gap may be missed.", "The remaining notes are on the crystal's structure and ground state.", "Only estimates put some other structures of this formula higher, so one may still be lower. They rest on stored DFT results in our DFT code's r²SCAN+rVV10, shifted by a fit to the scale of our DFT code's r²SCAN. Only the shift depends on structures that a learned potential relaxed."], "on_the_method": {"known_error": "Twenty donors' levels were 0.13 eV from measured ones on average, but the eight deeper than 0.1 eV were 0.3 off and the worst 1.2."}}, "run_times": {"this_property": ["Our DFT code, r²SCAN single point (20 atoms, 32 k-points): 20 s on 4 vCPUs (Intel Xeon).", "Our DFT code, HSE06 single point with band energies (20 atoms, 32 k-points, bands at 1 k-point): 3.0 min on 16 vCPUs (Intel Xeon).", "Our DFT code, r²SCAN single point with band energies (20 atoms, 63 k-points, bands at 4 k-points): 21 s on 4 vCPUs (Intel Xeon).", "Our DFT code, r²SCAN DFPT Γ-point phonons, permittivity and Born charges with their ground state (20 atoms, 32 k-points, further k-points of its own for the field's response): 69 s on 16 vCPUs (Intel Xeon).", "pydefect, finite-size charge corrections, 15 runs: 2 to 3 s each on 4 vCPUs (AMD EPYC), summing to 40 s.", "Its runs, timed or not, include those on the perfect crystal, and the semilocal search for the defect's structures."]}}